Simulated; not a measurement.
{"formula": "Mn2Sb", "space_group": "P4/nmm", "property": "relaxed structure and ground state", "method": {"name": "PBE", "program": "dft", "in_general": "The crystal is relaxed with density functional theory in a plane-wave PAW code, using PBE, a GGA functional, with spin. DFT starts from a learned potential's guess (PET-MAD or PET-OMat) where that lies near the starting structure, and from the starting structure too where the guess goes far. A few collinear magnetic orders are tried wherever a moment survives, and the relaxation keeps the starting symmetry unless such an order lowers it. All this is at 0 K, for perfectly ordered crystals, without zero-point energy, spin–orbit coupling, a Hubbard U or long-range dispersion forces."}, "structure": {"origin_choice": 2, "cell": {"a": 3.925, "c": 6.434}, "sites": [["Mn", "2a", 0.75, 0.25, 0], ["Mn", "2c", 0.25, 0.25, 0.2758], ["Sb", "2c", 0.25, 0.25, 0.7055]], "relaxed_in": "PBE", "starting_structure": "a measured one from the Crystallography Open Database", "before_relaxation": {"space_group": "P4/nmm", "origin_choice": 2, "cell": {"a": 4.078, "c": 6.557}, "sites": [["Mn", "2a", 0.75, 0.25, 0], ["Mn", "2c", 0.25, 0.25, 0.2897], ["Sb", "2c", 0.25, 0.25, 0.7207]]}}, "values": {"volume_Å3_per_atom": 16.52, "density_g_per_cm3": 7.76, "formation_energy_eV_per_atom": 0.059, "band_gap_eV": 0.0, "magnetic_order": "ferrimagnetic", "net_spin_moment_μB_per_formula_unit": 1.34, "largest_atomic_spin_moment_μB": 3.35}, "measured": ["Measured at an unlisted temperature: a = 4.078 Å and c = 6.557 Å (Zeitschrift für Kristallographie 171, 23, 1985; COD 9008320). The relaxed volume is 9.1% smaller. In the measured cell, the relaxed fractional coordinates put every atom within 0.10 Å of its measured place."], "notes_on_the_results": {"notes": ["Relaxed Mn₂Sb: space group P4/nmm, 6 atoms in the primitive cell, 16.52 Å³ per atom, 7.76 g/cm³", "Neighbours: Mn1 has 8 Mn (4 at 2.65 and 4 at 2.78 Å) and 4 Sb at 2.73 Å [cuboctahedron]. Mn2 has 4 Mn at 2.65 Å and 5 Sb (1 at 2.76 and 4 at 2.78 Å). Sb has 9 Mn (4 at 2.73, 1 at 2.76 and 4 at 2.78 Å). The shortest Sb–Sb distance is 3.83 Å.", "Formation energy: 0.059 eV per atom, from α-Mn (space group I-43m, taken as ferrimagnetic, unlike the real metal) and rhombohedral Sb (space group R-3m).", "Magnetism: ferrimagnetic, with a net moment of 1.34 μB per formula unit (μ₀M = 0.314 T). Spins are opposed in all of the Mn1–Mn2 pairs at 2.65 Å and in none of the Mn1–Mn1 pairs at 2.78 Å. The moments within atomic spheres, whose radii are about 0.4 of each atom's shortest bond and so grow with it, are Mn1 −2.13, Mn2 3.35 μB.", "This is the lowest state found from 19 collinear starts. On the structure relaxed from parallel spins, rougher runs with fewer k-points give the states these energies in meV per Mn, by the share of pairs that are opposed: this order (all of Mn1–Mn2 at 2.73 Å, none of Mn2–Mn2 at 3.87 Å and all of Mn1–Mn2 at 4.98 Å), −114; all of Mn1–Mn2 at 2.73 Å, all of Mn2–Mn2 at 3.87 Å and none of Mn1–Mn2 at 4.98 Å, −83; half of Mn1–Mn2 at 2.73 Å, all of Mn2–Mn2 at 3.87 Å and half of Mn1–Mn2 at 4.98 Å, −36; parallel, 0. With each relaxed and with the full k-points, this state lies 124 meV per Mn below parallel spins. The list leaves out further states, from −28 up.", "Band gap (PBE): none, so it is a metal. The density of states at the Fermi level, averaged over about 0.1 eV, is 0.73 per eV per atom. Its spin polarisation is 23%, in favour of the majority spin."]}, "run_times": {"this_calculation": ["PBE single point, 23 runs (spin-polarised): from 4 s (6 atoms, 96 k-points) to 13 s (12 atoms, 192 k-points, light settings) on 4 vCPUs (AMD EPYC), summing to 2.9 min.", "PBE single point, 2 runs (12 atoms, 250 k-points, spin-polarised, light settings): 10 to 13 s each on 16 vCPUs.", "PBE relaxation, 2 runs (6 atoms, 384 k-points, spin-polarised, 6 steps): 11 to 13 s each on 4 vCPUs (AMD EPYC).", "PBE relaxation (6 atoms, 384 k-points, spin-polarised, 9 steps): 23 s on 16 vCPUs (Intel Xeon).", "PBE single point (6 atoms, 384 k-points, spin-polarised, light settings): 91 s on 4 vCPUs (AMD EPYC).", "PBE single point with band energies (6 atoms, 968 k-points, bands at 209 k-points, spin-polarised): 18 s on 4 vCPUs (AMD EPYC).", "Together these used 33 vCPU-minutes."]}}